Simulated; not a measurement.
{"formula": "HfZrTi", "space_group": "P-6m2", "property": "Bader charges", "method": {"name": "r²SCAN, with Bader's analysis of the density", "program": "our DFT code", "known_error": "In our tests on over 100 crystals, our DFT code's and VASP's mean charges of an element differed by 0.01 e in the median, and by about 0.3 e at most, in perchlorates, where our DFT code's match a calculation with all the electrons."}, "notes": ["A Bader charge is not an oxidation state: in a salt it's usually smaller, and in an alloy it also counts how the atoms share the space.", "Our own script averages the atoms' charges, and gives any maximum of the density on a bond between two like atoms of a non-metal or metalloid to those atoms.", "Electrons between the atoms, as in an electride, count as an atom's unless the density has a maximum there.", "The values leave out spin–orbit coupling."], "caution": "The crystal's structure or ground state is in some doubt; see the notes after the results.", "values": {"mean_charges_e": {"Hf": 0.29, "Zr": -0.44, "Ti": 0.15}, "mean_basin_volumes_Å3": {"Hf": 21.2, "Zr": 24.0, "Ti": 17.4}}, "structure": {"cell": {"a": 4.864, "c": 3.057}, "sites": [["Hf", "1a", 0, 0, 0], ["Zr", "1d", "1/3", "2/3", 0.5], ["Ti", "1f", "2/3", "1/3", 0.5]], "relaxed_in": "r²SCAN", "starting_structure": "a calculated one from the Open Quantum Materials Database"}, "ground_state": {"method": "r²SCAN", "program": "our DFT code", "energy_above_hull_meV_per_atom": 47, "magnetic_order": "ferromagnetic", "kind_of_order_is_decided_in_this_method": false}, "notes_on_the_results": {"notes": ["The remaining notes are on the crystal's structure and ground state.", "Another structure of this formula, one from OQMD in space group P6_3/mmc, lies 31 meV per atom below the crystal.", "The magnetic order is undecided, since the lowest states are too close to rank with confidence. DFT often gives a metal weak moments that the real one lacks, so this one's may not be real."]}, "run_times": {"this_property": ["Our DFT code, r²SCAN single point with Bader charges (3 atoms, 4,312 k-points, spin-polarised): 2.9 min on 4 vCPUs (Intel Xeon)."]}}